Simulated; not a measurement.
{"formula": "ZnSe", "space_group": "R3m", "property": "refractive index and optical absorption", "method": {"name": "r²SCAN by independent particles, moved to HSE06's gap, without excitons, local fields, phonons or spin–orbit coupling", "program": "dft", "known_error": "In our tests on 54 crystals with direct gaps over 1.2 eV, it missed the refractive index measured below the gap by 3% on average, while Abbe numbers were about a quarter too high, and absorption near the edge was often only half the measured."}, "notes": ["The onsets share the error of HSE06's gap. In our tests on 150 semiconductors to which it gave 1 to 4 eV, HSE06 missed the measured gap by 0.3 eV on average, and was up to about 1 eV too narrow in ionic ones.", "The remaining notes are on the crystal's structure and ground state.", "The gap in r²SCAN is typically 20 to 30% too narrow, by our tests."], "caution": "Some of these results are doubtful; see the notes after them.", "structure": {"cell": {"a": 4.001, "c": 49.239}, "sites": [["Zn", "3a", 0, 0, 0], ["Zn", "3a", 0, 0, 0.1334], ["Zn", "3a", 0, 0, 0.2668], ["Zn", "3a", 0, 0, 0.4001], ["Zn", "3a", 0, 0, 0.5335], ["Se", "3a", 0, 0, 0.0499], ["Se", "3a", 0, 0, 0.1833], ["Se", "3a", 0, 0, 0.3166], ["Se", "3a", 0, 0, 0.45], ["Se", "3a", 0, 0, 0.5834]], "relaxed_in": "r²SCAN", "starting_structure": "a calculated one from the Alexandria database"}, "values": {"refractive_index_at_long_wavelengths": 2.45, "electronic_permittivity": 6.01, "refractive_index_at_589_nm": 2.61, "refractive_index_at_589_nm_by_polarisation": {"across c": 2.61, "along c": 2.62}, "birefringence_at_long_wavelengths": 0.014, "birefringence_at_589_nm": 0.013, "abbe_number": null, "onset_of_direct_absorption_at_1_per_μm_eV": 2.5, "onset_above_band_gap_eV": 0.05, "onset_of_direct_absorption_at_10_per_μm_eV": 3.87, "direct_absorption_at_589_nm_per_μm": 0, "efficiency_of_an_ideal_solar_cell_0.5_μm_thick_by_direct_absorption_percent": 12.2}, "measured": ["Measured on ZnSe (phase not stated): electronic permittivity 5.9 (optical dielectric constant).", "Measured on ZnSe (F-43m): electronic permittivity 5.7.", "Measured on ZnSe (cubic, F-43m): electronic permittivity 5.9.", "Measured on ZnSe (F-43m): refractive index 2.66 (at 588 nm).", "Measured on ZnSe (F-43m): refractive index 2.4 (at 2500 nm).", "Measured on ZnSe (phase not stated): refractive index 2.39 (single crystal, at 10600 nm, cubic).", "Measured on ZnSe (F-43m): refractive index 2.4 (infrared).", "Measured on ZnSe (cubic, F-43m): refractive index 2.6 (single crystal, at 633 nm).", "Measured on ZnSe (F-43m): refractive index 2.42 (mid-infrared).", "Measured on ZnSe (F-43m): refractive index 2.44 (in the infrared)."], "ground_state": {"method": "r²SCAN", "program": "dft", "energy_above_hull_meV_per_atom": 0, "magnetic_order": "none"}, "notes_on_the_results": {"notes": ["Every transition is moved up by 0.54 eV, which makes the least direct gap 2.45 eV, as in HSE06. That is also its band gap.", "The transition across r²SCAN's least direct gap, at Γ, is allowed: its Kane energy 2|p|²/m is 8.38 eV, as a mean over polarisations (13 across c and 0.00 along c). That is summed over the 2 transitions within about 0.03 eV of the lowest. Another strong transition lies only 0.07 eV higher, and isn't counted.", "The polarisations' onsets lie close together: their spread, from where one reaches 1 per μm to where all do, is 0.07 eV.", "Up to 9 eV, the mean ε₂, smoothed by 0.1 eV, has peaks of 12 at 6.2 eV and 9.6 at 7.4 eV.", "The mean index rises by 0.2011 from 656 to 486 nm, for an Abbe number of 8.0, which doesn't count, since the crystal absorbs at or near those wavelengths.", "Sunlight (AM1.5G) offers 6.8 mA/cm² above the band gap of 2.45 eV, of which a film 500 nm thick on a mirror, with no reflection at its front, absorbs 6.2. With only the radiative loss of a perfect absorber with that gap, a film's efficiency would be 12.2%.", "Spin–orbit coupling, which is left out, narrows the least direct gap by 0.14 eV, and may move the onsets by as much."]}, "run_times": {"this_property": ["HSE06 single point with band energies (10 atoms, 49 k-points, bands at 1 k-point): 19 s on 16 vCPUs (AMD EPYC).", "r²SCAN single point with independent-particle optics (10 atoms, 100 k-points, 113 bands, k·p interpolation between the k-points): 43 s on 4 vCPUs (AMD EPYC).", "r²SCAN single point with independent-particle optics (10 atoms, 100 k-points, 1 k-point for the optics, 18 empty bands): 20 s on 4 vCPUs (AMD EPYC).", "Together these used 9.3 vCPU-minutes."]}}